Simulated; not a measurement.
{"formula": "CaTi2O4", "space_group": "Cmcm", "property": "a calculation that gave no result", "of": {"calculation": "a core-hole calculation", "settings": {"element": "Ti", "functional": "hse06"}}, "method": {"name": "a core-hole calculation in HSE06, for the crystal as relaxed in r²SCAN+U (U = 1.4 eV on Ti)", "program": "dft"}, "notes": ["The remaining notes are on the crystal's structure and ground state.", "r²SCAN+U can choose the wrong magnetic order, or give one to a crystal that really has none.", "A U can give moments to a compound with one d electron that really has none, as it does the metal SrVO₃, and VO₂, whose ions really pair."], "caution": "The crystal's structure or ground state is in some doubt; see the notes after the results.", "structure": {"cell": {"a": 3.094, "b": 10.025, "c": 9.986}, "sites": [["Ca", "4c", 0, 0.1142, 0.25], ["Ti", "8f", 0, 0.368, 0.0678], ["O", "4a", 0, 0, 0], ["O", "4c", 0, 0.4408, 0.25], ["O", "8f", 0, 0.2722, 0.6072]], "relaxed_in": "r²SCAN+U (U = 1.4 eV on Ti)", "starting_structure": "a measured one from the Crystallography Open Database"}, "ground_state": {"method": "r²SCAN+U", "program": "dft", "energy_above_hull_meV_per_atom": 0, "magnetic_order": "antiferromagnetic"}, "notes_on_the_results": {"notes": ["The electrons did not reach self-consistency.", "The remaining notes are on the crystal's structure and ground state.", "Only estimates put some other structures of this formula higher, so one may still be lower. They rest on stored DFT results in the DFT code's r²SCAN+U+rVV10, shifted by a fit to the scale of the DFT code's r²SCAN+U. Only the shift depends on structures that a learned potential relaxed.", "The lowest calculated mixture of competing phases rests on the fitted energy of Ti, with which that metal's compounds are usually off by 0.1 eV for each of its atoms, and seldom by over 0.3. Alloys and other metal-rich compounds of Ti are left out in r²SCAN+U, and one of them might lower the mixture."]}, "run_times": {"this_calculation": ["HSE06 single point (28 atoms, 36 k-points, spin-polarised): 9.1 min on 16 vCPUs (AMD EPYC).", "PBEsol+U DFPT permittivity and Born charges with their ground state (28 atoms, 60 k-points, 144-point k-mesh for the field's response in a reduced basis, spin-polarised): 7.1 min on 16 vCPUs (AMD EPYC).", "pydefect, image-charge correction: 1 s on 4 vCPUs (AMD EPYC).", "HSE06 ΔSCF core-level binding energy from a ground state and a core-hole run, with its SCF unconverged (84 atoms, 12 k-points, spin-polarised): 26 min on 32 vCPUs (Intel Xeon).", "Together these used 18 vCPU-hours."]}}